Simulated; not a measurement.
{"formula": "W4Mo", "space_group": "I4/m", "property": "orbital make-up of the electronic states", "method": {"name": "r²SCAN, with Löwdin's projections of the states", "program": "our DFT code", "known_error": "In our tests on 61 crystals, our DFT code and VASP agreed within 0.05 eV on a centre and 1 point on a share nine times in ten, but another choice of orbitals often changes a share by 10 to 60% of itself, and typically moves a centre by 0.1 eV, or by 0.3 for an early metal's d and 0.7 for a metal's p."}, "notes": ["Our DFT code projects the states on free atoms' orbitals, made orthogonal by Löwdin's method, and our own script averages over energy, so counts and shares are approximate.", "A shell's centre is the mean energy of the middle 80% of its filled states, over all its element's atoms, and its marks are the means around their 10% and 90% points. Its count includes its share of the bonds, so a formally empty shell has one too.", "Energies are from the Fermi level, and states are counted down to −17 eV. A shell may have gaps between its marks, so its centre is a mean and needn't be a level. Weight in a distant band can pull a mark far out, and the centre too.", "Densities of states are of both spins, and are converged to about 5%, except beside narrow peaks and in dips. Those at the Fermi level are averaged over about 0.1 eV, so beside a steep edge they take in its tail.", "The rest of the states lies in shells that aren't named, such as most elements' outer s, or in no orbital, as between the atoms. Most metals' empty p shells aren't projected on, so their neighbours' counts and shares take in part of that weight.", "These states are calculated without spin–orbit coupling, which would split W 5d."], "values": {"filled_shells": {"W 5d": {"electrons_per_atom": 4.9, "centre_eV": -3.22, "lower_mark_eV": -5.4, "upper_mark_eV": -1.3}, "Mo 4d": {"electrons_per_atom": 5.2, "centre_eV": -3.14, "lower_mark_eV": -5.4, "upper_mark_eV": -1.3}}, "states_at_the_fermi_level_per_eV_per_atom": 0.41, "mean_states_per_eV_per_atom_in_ranges_from_the_fermi_level": {"−1.5 to 0 eV": 0.45, "−0.3 to 0 eV": 0.39, "0 to 0.3 eV": 0.49, "0 to 1.5 eV": 0.7}, "shares_at_the_fermi_level_percent": {"W 5d": 65, "Mo 4d": 20, "the rest": 15}, "states_at_the_fermi_level_per_eV_per_atom_of_its_element": {"W 5d": 0.33, "Mo 4d": 0.41}}, "structure": {"cell": {"a": 7.078, "c": 3.165}, "sites": [["W", "8h", 0.2002, 0.4003, 0], ["Mo", "2a", 0, 0, 0]], "relaxed_in": "r²SCAN", "starting_structure": "a calculated one from the Alexandria database"}, "ground_state": {"method": "r²SCAN", "program": "our DFT code", "energy_above_hull_meV_per_atom": 3, "magnetic_order": "none"}, "notes_on_the_results": {"notes": ["Within 1.5 eV of the Fermi level the density of states, per eV and atom and averaged over about 0.1 eV, is highest (0.96) at the lower end of that range. Within 1.5 eV of the Fermi level it is lowest (0.36) at −0.60 eV."]}, "run_times": {"this_property": ["Our DFT code, r²SCAN single point with density of states (5 atoms, 12×12×12 k-mesh, 23×23×23 k-mesh for the density of states): 30 s on 16 vCPUs (AMD EPYC)."]}}